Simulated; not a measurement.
{"series": "Exchange of X in MoH2X2 with NH3, in the gas", "what_changes": "the ligand X", "about": "These values are gathered from the members' own records, and the series may have further members that aren't given here. A pair of members is compared in the methods that have both. The methods disagree on it if two put it in opposite orders, each by more than any stated margin, and it's otherwise too close to tell if one is within that margin. Signs are counted likewise. A percentage is null where the mean size is within the margin. Agreement between methods doesn't show that they're right.", "quantities": [{"quantity": "the reaction's enthalpy at 298 K, in kJ/mol", "methods_and_checks": ["Single points, in Gaussian bases, on PBE0-D3(BJ) structures, with shared vibrational and spin–orbit terms. CCSD(T) is in a triple-zeta basis, with MP2's correction to quadruple zeta. A member may never have been made. The check that follows covers only the members that are marked as within it. On 30 measured exchange enthalpies (nearly all the mean, per ligand, of replacing all of a centre's halides, methyls or hydrides with HF or water), ωB97M-V is off by a mean of 5 kJ/mol (11%), and passes the marks that were set beforehand."], "members": [{"member": "MoCp2H2 (X = Cp)", "note": "In ωB97M-V the triplet of MoCpH2(NH2) is only 19 kJ/mol higher, which is too little to be sure of its spin.", "ωB97M-V": 217.3, "PBE0-D3(BJ)": 219.8, "r²SCAN-D4": 206.4, "ωB97M(2)": 242.7, "CCSD(T)": 228.6}, {"member": "Mo(EtCp)2H2 (X = EtCp, ethylcyclopentadienyl)", "ωB97M-V": 218.7, "PBE0-D3(BJ)": 219.2, "r²SCAN-D4": 204.5, "ωB97M(2)": 245.0, "CCSD(T)": 231.3}, {"member": "Mo(iPrCp)2H2 (X = iPrCp, isopropylcyclopentadienyl)", "note": "Without the double hybrid the functionals' values of the barrier still span 51 kJ/mol, and no CCSD(T) decides between them.", "ωB97M-V": 221.6, "PBE0-D3(BJ)": 221.8, "r²SCAN-D4": 206.2, "ωB97M(2)": 247.4, "CCSD(T)": 233.5}], "agreement": {"margin": 4.0, "all methods": {"on_each_member's_sign": {"agree": 3, "disagree": 0}, "on_each_pair's_order": {"agree": 0, "disagree": 0, "too_close_to_tell": 3}}, "PBE0-D3(BJ) against ωB97M-V": {"on_each_member's_sign": {"agree": 3, "disagree": 0}, "on_each_pair's_order": {"agree": 0, "disagree": 0, "too_close_to_tell": 3}, "mean_difference": 1.07, "mean_absolute_difference_as_percent_of_the_mean_size": 0.5, "mean_absolute_difference_in_changes_between_members_as_percent_of_their_mean_size": null}, "r²SCAN-D4 against ωB97M-V": {"on_each_member's_sign": {"agree": 3, "disagree": 0}, "on_each_pair's_order": {"agree": 0, "disagree": 0, "too_close_to_tell": 3}, "mean_difference": -13.5, "mean_absolute_difference_as_percent_of_the_mean_size": 6.2, "mean_absolute_difference_in_changes_between_members_as_percent_of_their_mean_size": null}, "ωB97M(2) against ωB97M-V": {"on_each_member's_sign": {"agree": 3, "disagree": 0}, "on_each_pair's_order": {"agree": 1, "disagree": 0, "too_close_to_tell": 2}, "mean_difference": 25.8, "mean_absolute_difference_as_percent_of_the_mean_size": 11.8, "mean_absolute_difference_in_changes_between_members_as_percent_of_their_mean_size": null}, "CCSD(T) against ωB97M-V": {"on_each_member's_sign": {"agree": 3, "disagree": 0}, "on_each_pair's_order": {"agree": 1, "disagree": 0, "too_close_to_tell": 2}, "mean_difference": 11.9, "mean_absolute_difference_as_percent_of_the_mean_size": 5.4, "mean_absolute_difference_in_changes_between_members_as_percent_of_their_mean_size": null}}}, {"quantity": "the saddle point's enthalpy over the separate reactants at 298 K, in kJ/mol", "methods_and_checks": ["Single points, in Gaussian bases, on PBE0-D3(BJ) structures, with shared vibrational and spin–orbit terms. CCSD(T) is in a triple-zeta basis, with MP2's correction to quadruple zeta. A member may never have been made. The check that follows covers only the members that are marked as within it. A check on 9 measured activation energies (of β-hydride elimination from alkyls of B, Al and Ga, and of the decay of SiH4, Si2H6 and GeH4) missed its marks, as only 5 gave a saddle in PBE0. With ωB97M-V added for such saddles, 9 of the same cases give one, and ωB97M-V is off by a mean of 10 kJ/mol (6.3%), and most on Si2H6, whose saddle lies under its products. Its changes between like molecules are 83% off, and too few are clear for a verdict. Any complex of the two reactants isn't calculated here. Where a Lewis acid meets a base such as NH3 or H2O, the barrier from their complex can be higher by 100 kJ/mol or more."], "members": [{"member": "MoCp2H2 (X = Cp)", "note": "In ωB97M-V the triplet of MoCpH2(NH2) is only 19 kJ/mol higher, which is too little to be sure of its spin.", "ωB97M-V": 223.3, "PBE0-D3(BJ)": 194.3, "r²SCAN-D4": 172.9, "ωB97M(2)": 217.2, "CCSD(T)": 210.7}, {"member": "Mo(EtCp)2H2 (X = EtCp, ethylcyclopentadienyl)", "note": "In enthalpy the saddle lies below the separate products, so parting those takes more than this barrier.", "ωB97M-V": 217.5, "PBE0-D3(BJ)": 187.7, "r²SCAN-D4": 166.7, "ωB97M(2)": 211.8, "CCSD(T)": 206.0}, {"member": "Mo(iPrCp)2H2 (X = iPrCp, isopropylcyclopentadienyl)", "note": "In enthalpy the saddle lies below the separate products, so parting those takes more than this barrier. Without the double hybrid the functionals' values of the barrier still span 51 kJ/mol, and no CCSD(T) decides between them.", "ωB97M-V": 217.0, "PBE0-D3(BJ)": 188.3, "r²SCAN-D4": 165.8, "ωB97M(2)": 209.9}], "agreement": {"margin": 4.0, "all methods": {"on_each_member's_sign": {"agree": 3, "disagree": 0}, "on_each_pair's_order": {"agree": 2, "disagree": 0, "too_close_to_tell": 1}}, "PBE0-D3(BJ) against ωB97M-V": {"on_each_member's_sign": {"agree": 3, "disagree": 0}, "on_each_pair's_order": {"agree": 2, "disagree": 0, "too_close_to_tell": 1}, "mean_difference": -29.2, "mean_absolute_difference_as_percent_of_the_mean_size": 13.3, "mean_absolute_difference_in_changes_between_members_as_percent_of_their_mean_size": 17.5}, "r²SCAN-D4 against ωB97M-V": {"on_each_member's_sign": {"agree": 3, "disagree": 0}, "on_each_pair's_order": {"agree": 2, "disagree": 0, "too_close_to_tell": 1}, "mean_difference": -50.8, "mean_absolute_difference_as_percent_of_the_mean_size": 23.2, "mean_absolute_difference_in_changes_between_members_as_percent_of_their_mean_size": 12.7}, "ωB97M(2) against ωB97M-V": {"on_each_member's_sign": {"agree": 3, "disagree": 0}, "on_each_pair's_order": {"agree": 2, "disagree": 0, "too_close_to_tell": 1}, "mean_difference": -6.3, "mean_absolute_difference_as_percent_of_the_mean_size": 2.9, "mean_absolute_difference_in_changes_between_members_as_percent_of_their_mean_size": 22.2}, "CCSD(T) against ωB97M-V": {"on_each_member's_sign": {"agree": 2, "disagree": 0}, "on_each_pair's_order": {"agree": 1, "disagree": 0}, "mean_difference": -12.1, "mean_absolute_difference_as_percent_of_the_mean_size": 5.5, "mean_absolute_difference_in_changes_between_members_as_percent_of_their_mean_size": 19.0}}}]}